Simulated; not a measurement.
{"film": "amorphous In–Ga–Zn oxide (In:Ga:Zn = 2:1:1)", "defect": "an oxygen vacancy", "method": "Plane-wave PAW DFT in VASP 6.6.1, with the potentials In_d, Ga_d_GW, Zn, O and H, at 450 eV, in a periodic amorphous cell of about 72 metal atoms, made self-consistent at the one k-point (¼, ¼, ¼). Each run begins with a rough one in PBEsol, which in a charged cell gives a BRMIX warning, as it starts from neutral atoms. Every run is a single point at a structure that r²SCAN relaxed in our DFT code, in a cell that a learned potential had quenched. A defect's structure is a minimum from a search about one site. It needn't be the lowest there, nor its charge the stable one. The cell has one defect for about 100 O, and a uniform background cancels any charge. Its O are matched to the perfect film's by the least movement, which also names any vacant site, and a distance from the defect is from the nearest of that site and its H. r²SCAN and LAK are meta-GGAs, and HSE06 is a screened hybrid. A shift is a core electron's binding energy, as XPS sees it, less its element's mean in the perfect cell. An initial-state shift has no hole, and is that of the depth of r²SCAN's 1s level, for the metals too. A shift with the hole comes from the cost in total energy of taking an electron from one atom's O 1s, In 3d, Ga 2p or Zn 2p shell and out of the cell, while the valence electrons relax, without spin, and the atoms and the other core electrons are held. That cost less the 1s level's depth is set against its mean over eight O, or two atoms of that metal, drawn at random from the perfect cell, and the difference is added to the initial-state shift. A defect's cell is aligned with the perfect one on the levels of the half of the atoms that lie furthest from the defect. The atoms described are any hydroxyl's O, the nearest metal to any H on metal and, where electrons are trapped, the nearby metal or pair of metals whose spheres gain most s electrons in r²SCAN. Beside an H, those must also match the metals that hold the electrons in our DFT code. If that leaves no O or no metal, the most changed one is added, which is that within 4 Å whose 1s level the defect moves most, up or down. In, Ga and Zn count as bonded to O within 2.65, 2.35 and 2.5 Å, and to H within 2.45, 2.2 and 2.25, and H to O within 1.3.", "film's_making": "The film is modelled by 8 cubic, periodic and stoichiometric cells of 171 atoms, with no surface and no hydrogen of their own. A learned potential cooled each from a melt, at 10 K/ps from 1,900 to 700 K, at no pressure. r²SCAN relaxed the cells to zero pressure, though a cube keeps a shear stress of about 1 GPa, and aged them: it put a vacancy (neutral, and +2) or a proton at each O, or a hydride beside each metal atom, relaxed, undid that and relaxed again, and kept any form that was over 0.04 eV lower with no O–O or metal–metal bond. A wider search can still find lower ones. A sputtered or ALD film isn't made so, and its structure may differ.", "known_errors": "An initial-state shift can have the wrong sign beside a defect: in our first 450 or so defects, r²SCAN's hole added 0.4 to 1.0 eV at a hydroxyl, and took 0.3 to 1.0 eV from a metal with trapped electrons, 0.2 ± 0.1 from a hydride's metal and 0.1 ± 0.2 from an O beside a vacancy. Beside a charged defect that was alone, with no free carriers, the shifts would be roughly 0.2 eV higher for each positive charge and lower for each negative one, which can be 100% of them, and that isn't added. The few drawn atoms leave the zero of the shifts with a hole unsure by about 0.04 eV, or 8% of a shift of 0.5 eV. In five defects' cells, a cutoff of 600 eV or four k-points moved r²SCAN's shifts by at most 0.01 eV, or 2% of their mean size. Between gases, such shifts were within about 5% of those of PySCF with all electrons, though each metal had only two or three gases. No larger cell was tried, and no second code has repeated a film.", "lab_check": "Against hydroxyls' measured O 1s shifts in eight crystalline hydroxides and oxyhydroxides, r²SCAN's were 14% (0.16 eV) off on average, mostly too small, which passes our bar of 25%. LAK's and HSE06's were 12% off. In amorphous InGaZnO₄, ZnGa₂O₄ and ZnAl₂O₄, seven separations of O 1s from a metal's line, less the same in that metal's own oxide, were 92% (0.23 eV) off in r²SCAN, which misses that bar, though the sources themselves scatter by 0.1 to 0.3 eV. The shifts of metal–metal bonds in GaSe and InSe had the right sign and were 33% too small, but are too few for a test. No shift at a vacancy or a hydride was checked.", "series": "XPS shifts: oxygen vacancies in amorphous In–Ga–Zn oxide (In:Ga:Zn = 2:1:1)", "cell": {"name": "cell 6, site 131", "atoms_with_no_defect": "In36 Ga18 Zn18 O99", "side_Å": 13.0, "film's_density_g/cm³": 6.1}, "charge": "0", "metals_about_the_vacant_site_in_the_perfect_film": "In3", "atoms_within_4_Å_of_the_defect_or_described_below,_by_their_numbers_in_this_cell,_xyz_in_Å": "the vacant site: 0.00 0.00 0.00; In 25: -1.50 -0.60 -0.56; In 18: 0.03 1.81 -0.43; O 142: 1.11 1.41 1.44; In 31: 0.24 -0.48 2.25; O 117: -0.13 -2.39 -0.49; O 150: -1.55 -1.44 1.56; O 145: 2.18 -1.16 1.77; O 141: 1.50 1.60 -2.14; In 16: 1.85 -2.51 0.23; O 158: -1.79 2.22 -1.56; O 124: -1.17 2.82 1.20; O 121: 2.07 -1.78 -1.82; Ga 53: 0.26 -2.24 -2.41; O 157: -1.63 -1.62 -2.53; O 119: -3.62 -0.75 -0.54; In 11: 3.10 0.17 -2.11; In 0: 3.18 1.37 1.66; O 97: 0.78 3.79 -0.53", "about_this_form": ["In r²SCAN this form's highest filled level lies 0.3 to 0.7 eV under the conduction edge. "], "atoms": [{"line": "O 1s of atom 142", "is": "the most changed O within 4 Å", "neighbours_(and_how_many_O_each_metal_has)": "In at 2.08 Å (4 O), In at 2.20 Å (5 O), In at 2.22 Å (5 O), In at 2.23 Å (5 O)", "from_the_defect_Å": 2.3, "in_the_perfect_film": "In at 2.04 Å (4 O), In at 2.12 Å (5 O), In at 2.21 Å (6 O), In at 2.35 Å (6 O)", "moved_from_there_Å": 0.36, "initial-state_shift_in_r²SCAN_eV": 0.24, "of_which_the_change_from_the_perfect_film_eV": 0.55, "shift_with_the_hole_eV": {"r²SCAN": -0.1, "LAK": -0.13, "HSE06": -0.09}}, {"line": "In 3d of atom 25", "is": "a metal with a share of the trapped electrons", "neighbours": "O at 2.13, 2.22, 2.26 and 2.29 Å; nearest metal In at 2.87 Å", "from_the_defect_Å": 1.71, "in_the_perfect_film": "O at 2.02, 2.06, 2.12, 2.17 and 2.22 Å; nearest metal Ga at 3.00 Å", "moved_from_there_Å": 0.45, "s_electrons_gained_in_r²SCAN": 0.14, "initial-state_shift_in_r²SCAN_eV": 0.28, "of_which_the_change_from_the_perfect_film_eV": 0.24, "shift_with_the_hole_eV": {"r²SCAN": -0.39, "LAK": -0.39, "HSE06": -0.45}}, {"line": "In 3d of atom 18", "is": "a metal with a share of the trapped electrons", "neighbours": "O at 2.11, 2.18, 2.20, 2.26 and 2.26 Å; nearest metal In at 2.87 Å", "from_the_defect_Å": 1.86, "in_the_perfect_film": "O at 2.06, 2.07, 2.19, 2.21, 2.23 and 2.25 Å; nearest metal Ga at 3.20 Å", "moved_from_there_Å": 0.26, "s_electrons_gained_in_r²SCAN": 0.05, "initial-state_shift_in_r²SCAN_eV": -0.17, "of_which_the_change_from_the_perfect_film_eV": 0.56, "shift_with_the_hole_eV": {"r²SCAN": -0.64, "LAK": -0.68, "HSE06": -0.71}}], "other_atoms_within_4_Å": {"columns": "the atom (and its neighbours), its distance from the defect in Å, its initial-state shift in r²SCAN, and the change in that from the perfect film, in eV", "rows": ["In 31 (5 O, was 6 O) 2.31 0.53 0.20", "O 117 (In3Ga) 2.45 -0.10 0.20", "O 150 (In4) 2.63 0.57 0.27", "O 145 (In3) 3.04 0.23 0.14", "O 141 (In4) 3.06 -0.20 0.03", "In 16 (5 O) 3.13 0.05 0.02", "O 158 (InGa2) 3.25 -0.14 -0.14", "O 124 (In3) 3.28 -0.88 0.02", "O 121 (In3Ga) 3.28 0.56 -0.04", "Ga 53 (5 O) 3.30 0.15 -0.05", "O 157 (In3Ga) 3.42 -0.02 -0.22", "O 119 (In2Zn2) 3.74 0.38 -0.16", "In 11 (6 O) 3.75 0.33 -0.05", "In 0 (4 O) 3.84 0.35 0.17", "O 97 (In2Ga) 3.91 -0.45 0.07"]}, "initial-state_shifts_in_r²SCAN_of_the_cell's_98_O": {"mean_change_from_the_perfect_film_of_the_11_within_4_Å_eV": 0.07, "greatest_eV": {"here": 0.83, "at_the_same_sites_in_the_perfect_film": 0.85}, "number_over_+0.8_eV": {"here": 1, "at_the_same_sites_in_the_perfect_film": 1}}, "mean_seconds_for_one_hole_on_16_vCPUs,_with_the_last_two_starting_from_r²SCAN's_orbitals": {"the start in PBEsol": 261, "r²SCAN": 450, "LAK": 578, "HSE06": 2997}, "run_times": ["r²SCAN ground state, with core levels and field gradients, in VASP, 2 runs (170 to 171 atoms): 593 to 719 s each on 16 vCPUs (AMD EPYC, Intel Xeon).", "single points with a core hole in r²SCAN, then LAK, then HSE06, in VASP, 3 runs (170 atoms): 2,953 to 5,156 s each on 16 vCPUs (AMD EPYC).", "LAK ground state, with core levels and field gradients, in VASP (170 atoms): 1,703 s on 16 vCPUs (Intel Xeon).", "HSE06 ground state, with core levels and field gradients, in VASP (170 atoms): 4,579 s on 16 vCPUs (AMD EPYC)."]}